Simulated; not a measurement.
{"material": "Pm-3m Ti₃InN(100) on P2₁/m MoTe₂(001)", "family": "joints between two conductors", "design": {"substrate": "MoTe2 P2_1/m", "film": "Ti3InN", "fit": 1}, "method": "One abrupt interface between two stoichiometric slabs in vacuum, at 0 K, with the film strained to the substrate. Indices are on the axes of each space group's standard setting. Each crystal was relaxed beforehand in r²SCAN+rVV10 in VASP. The learned potential PET-MAD ranked its faces and endings, and with D3 chose the arrangement, and but for magnetic metals and some other magnets set the film's thinning and inner displacements and each slab's far face, which DFT holds as they are. r²SCAN+rVV10 in our DFT code (PAW, 480 eV, dipole correction) relaxed up to 6 Å on each side of the interface, and the same atoms of each slab alone, for up to three pairs of endings. The values are those of the pair with the highest work of separation less the cost of its two cuts, which is the potential's less what the bare slabs gain in DFT.", "check_against_measurements": {"summary": "The works were compared with published values for 30 pairs. The 6 pairs of solid elements, whose values rest on estimated surface energies, were 0.27 J/m² off (root mean square), but the 24 of a metal on a carbide, nitride or boride, mostly measured as liquid drops and then raised by 28% (the median by which the solid metals' calculated surface energies exceed their liquids' measured surface tensions), were 1.3 J/m² too high on average, and their differences hardly beat predicting none (1.15 against 1.26 J/m²). The work functions of 41 faces, nearly all of elements, were 0.31 eV off, and 0.11 eV too low on average. Works between other compounds, and the distance, are unchecked. About a fifth of the library was added after this comparison: most of its magnets, ordered alloys and semimetals, every crystal of over 24 atoms, and those with Pr, Nd or a noble gas.", "properties": {"work of separation": {"bar": "missed, with an error in a change of 1.18 J/m², against a bar of 0.45 and 1.44 for predicting no change", "least_change_taken_as_resolved": "1.45 J/m²"}, "contact potential": {"bar": "missed, with an error in a change of 0.41 eV, against a bar of 0.30 and 0.82 for predicting no change", "least_change_taken_as_resolved": "0.45 eV"}}}, "warnings": ["Nothing tests how far the two crystals would react in time, or whether this interface could be grown. Other faces, endings or oxygen contents can give very different values."], "caution": "Some of these results are doubtful; see the notes after them.", "substrate": {"formula": "MoTe2", "space_group": "P2_1/m", "lattice_lengths_A": [6.331, 3.497, 14.167], "face": "(001)", "cells_in_the_ending": 1, "outer_planes_before_relaxing": "Te, Te at 0.6 Å, Mo₂ at 2.1 Å", "on_the_relaxed_bare_face": "each element's outermost atom lies at a depth of 0.0 Å for Te and 1.9 Å for Mo", "bare_work_function_eV": 4.78}, "film": {"formula": "Ti3InN", "space_group": "Pm-3m", "lattice_lengths_A": [4.179, 4.179, 4.179], "face": "(100)", "cells_in_the_ending": 1, "outer_planes_before_relaxing": "Ti₂N, TiIn at 2.1 Å", "on_the_relaxed_bare_face": "each element's outermost atom lies at a depth of 0.0 Å for N, 0.2 Å for Ti and 2.2 Å for In", "note": "The lattice lengths are the unstrained crystal's, and the bare levels the strained film's.", "bare_work_function_eV": 3.74}, "fit": "6 cells of Ti₃InN(100) on 5 of MoTe₂(001), with [01-2] along [120], in 110.7 Å² and 150 atoms; the film is strained by +5.0% and +0.7% in the plane and −2.7% along its normal", "values": {"work_of_separation_J_per_m2": 1.23, "shortest_distance_across_A": 2.7, "contact_potential_eV": -1.04}, "standard_errors": {"contact_potential_eV": 0.01}, "definitions": {"work_of_separation_J_per_m2": "The energy to part the interface into two relaxed slabs, with the film still strained.", "shortest_distance_across_A": "The shortest distance between an atom of the substrate and one of the film.", "contact_potential_eV": "The film's work function less the substrate's, on the bare faces that join.", "standard_errors": "Rough allowances for tied endings, a field in a slab, charge in r²SCAN's bands or a semimetal's gap on the k-mesh. They aren't statistical, and leave out the method's own error."}, "search": ["the learned potential PET-MAD, with D3's dispersion, relaxed 32 placings of 4 pairs of endings, and has a work of separation of 1.64 J/m² for this one", "MoTe₂ ends, before relaxing and in one cell of its face, in Te, Te at 0.6 Å, Mo₂ at 2.1 Å", "Ti₃InN ends, before relaxing and in one cell of its face, in Ti₂N, TiIn at 2.1 Å"], "other_endings": ["in the same DFT with MoTe₂ ending in another arrangement of the same planes, which ranks 0.00 J/m² behind: contact potential −1.03 eV and work of separation 1.23 J/m², with a bare work function of 4.77 eV for MoTe₂ and Ti–Te nearest across (its joined cell's furthest atom, of Te, moved 0.46 Å)", "in the same DFT with MoTe₂ ending in another arrangement of the same planes and Ti₃InN ending in TiIn, Ti₂N at 2.1 Å, which ranks 0.15 J/m² behind: contact potential −0.61 eV and work of separation 1.05 J/m², with a bare work function of 4.77 eV for MoTe₂, a bare work function of 4.16 eV for Ti₃InN and Ti–Te nearest across (its joined cell's furthest atom, of Te, moved 0.51 Å)", "another pair of endings ties with the first, in this ranking or in the potential's alone, so its values could have come first"], "bonding": "shortest distance across 2.70 Å (Ti–Te, the film's atom first); contacts within 1.17 times their covalent radii and 0.7 Å of both atoms' shortest: Ti–Te 12.6 per nm² at 2.70–3.45 Å", "structure": {"cell_A": [[-6.995, 6.331, 0.0], [-10.492, -6.331, 0.0], [0.0, 0.0, 38.4]], "symbols": "Te Te Mo Mo Te Te Te Te Mo Mo Te Te Te Te Mo Mo Te Te Te Te Mo Mo Te Te Te Te Mo Mo Te Te Te Te Mo Mo Te Te Te Te Mo Mo Te Te Te Te Mo Mo Te Te Te Te Mo Mo Te Te Te Te Mo Mo Te Te Ti In Ti Ti N Ti In Ti Ti N Ti In Ti Ti N Ti In Ti Ti N Ti In Ti Ti N Ti In Ti Ti N Ti In Ti Ti N Ti In Ti Ti N Ti In Ti Ti N Ti In Ti Ti N Ti In Ti Ti N Ti In Ti Ti N Ti In Ti Ti N Ti In Ti Ti N Ti In Ti Ti N Ti In Ti Ti N Ti In Ti Ti N Ti In Ti Ti N", "substrate_atoms": 60, "positions_from_the_learned_potential_A": [[-11.37, 3.63, 7.36], [-13.11, 0.44, 7.94], [-6.12, -2.03, 9.31], [-11.37, 2.01, 9.52], [-4.38, -0.47, 10.86], [-6.12, -3.66, 11.47], [-6.13, -1.07, 14.37], [-11.34, 2.1, 14.88], [-4.38, -1.76, 16.3], [-12.96, 0.59, 16.5], [-6.09, -3.29, 17.95], [-11.25, -0.07, 18.48], [-7.87, 3.63, 7.36], [-9.62, 0.44, 7.94], [-9.62, 4.3, 9.31], [-7.87, 2.01, 9.52], [-0.88, -0.47, 10.86], [-9.62, 2.67, 11.47], [-2.65, -1.05, 14.36], [-7.88, 2.11, 14.92], [-7.97, 4.58, 16.33], [-9.64, 0.59, 16.48], [-9.65, 3.03, 17.9], [-7.79, -0.02, 18.37], [-4.37, 3.63, 7.36], [-6.12, 0.44, 7.94], [-6.12, 4.3, 9.31], [-4.37, 2.01, 9.52], [-14.87, -0.47, 10.86], [-6.12, 2.67, 11.47], [-6.13, 5.23, 14.43], [-4.32, 2.14, 14.9], [-14.75, -1.73, 16.3], [-6.05, 0.62, 16.44], [-6.06, 3.1, 17.86], [-4.38, -0.14, 18.38], [-11.37, -2.7, 7.36], [-2.62, 0.44, 7.94], [-13.11, -2.03, 9.31], [-11.37, -4.32, 9.52], [-11.37, -0.47, 10.86], [-13.11, -3.66, 11.47], [-13.09, -1.0, 14.33], [-11.42, -4.2, 14.9], [-11.47, -1.74, 16.35], [-2.61, 0.58, 16.5], [-13.11, -3.27, 17.94], [-0.91, -0.15, 18.47], [-7.87, -2.7, 7.36], [-16.61, 0.44, 7.94], [-9.62, -2.03, 9.31], [-7.87, -4.32, 9.52], [-7.88, -0.47, 10.86], [-9.62, -3.66, 11.47], [-9.61, -1.15, 14.46], [-7.86, -4.26, 15.0], [-7.79, -1.76, 16.36], [-9.77, -5.74, 16.47], [-9.65, -3.3, 17.88], [-14.88, -0.03, 18.3], [-4.75, -2.66, 30.95], [-2.13, -1.07, 31.04], [-4.17, -0.54, 29.01], [-9.71, 3.15, 29.01], [-4.76, -2.65, 28.99], [-4.75, -2.65, 26.98], [-2.13, -1.07, 26.97], [-4.17, -0.54, 24.92], [-9.71, 3.14, 24.95], [-4.75, -2.65, 24.96], [-4.79, -2.68, 22.95], [-2.11, -1.1, 22.9], [-4.18, -0.51, 20.99], [-9.72, 3.13, 20.74], [-4.72, -2.64, 20.93], [-8.83, -1.6, 30.95], [-6.21, -0.02, 31.04], [-8.25, 0.51, 29.01], [-6.8, -2.13, 29.01], [-8.84, -1.6, 28.99], [-8.83, -1.6, 26.98], [-6.21, -0.02, 26.97], [-8.23, 0.51, 24.93], [-6.8, -2.13, 24.98], [-8.85, -1.58, 24.97], [-8.78, -1.63, 22.97], [-6.21, -0.02, 22.91], [-8.22, 0.46, 20.96], [-6.77, -2.15, 20.64], [-8.86, -1.65, 20.94], [-12.91, -0.55, 30.95], [-10.29, 1.04, 31.04], [-12.33, 1.57, 29.01], [-10.88, -1.07, 29.01], [-12.92, -0.54, 28.99], [-12.91, -0.54, 26.98], [-10.29, 1.04, 26.97], [-12.33, 1.58, 24.98], [-10.89, -1.07, 24.93], [-12.91, -0.54, 24.98], [-12.93, -0.53, 22.98], [-10.31, 1.07, 22.89], [-12.37, 1.62, 20.66], [-10.92, -1.04, 20.96], [-12.99, -0.64, 20.99], [-10.0, -5.82, 30.95], [-7.38, -4.24, 31.04], [-9.41, -3.71, 29.01], [-14.96, -0.02, 29.01], [-10.0, -5.82, 28.99], [-9.99, -5.82, 26.98], [-7.37, -4.24, 26.97], [-9.39, -3.71, 24.96], [-14.96, -0.02, 24.92], [-10.0, -5.82, 24.98], [-9.99, -5.83, 22.98], [-7.35, -4.2, 22.87], [-9.44, -3.61, 20.72], [-14.95, -0.02, 20.94], [-9.9, -5.7, 21.0], [-3.59, 1.56, 30.95], [-11.46, -3.18, 31.04], [-13.49, -2.66, 29.01], [-1.55, 1.04, 29.01], [-3.59, 1.57, 28.99], [-3.58, 1.57, 26.98], [-11.45, -3.18, 26.97], [-13.51, -2.65, 24.96], [-1.54, 1.03, 24.95], [-3.58, 1.57, 24.97], [-3.61, 1.59, 22.97], [-11.46, -3.19, 22.91], [-13.47, -2.77, 20.73], [-1.52, 0.99, 20.91], [-3.59, 1.6, 20.93], [-7.67, 2.62, 30.95], [-5.04, 4.2, 31.04], [-7.08, 4.73, 29.01], [-5.63, 2.09, 29.01], [-7.67, 2.62, 28.99], [-7.66, 2.62, 26.98], [-5.04, 4.21, 26.97], [-7.08, 4.72, 24.97], [-5.62, 2.09, 24.98], [-7.67, 2.61, 24.96], [-7.63, 2.62, 22.93], [-5.06, 4.17, 22.87], [-7.09, 4.65, 20.77], [-5.68, 2.1, 20.67], [-7.72, 2.58, 20.88]], "relaxed_positions_A": [[-11.37, 3.63, 7.36], [-13.11, 0.44, 7.94], [-6.12, -2.03, 9.31], [-11.37, 2.01, 9.52], [-4.38, -0.47, 10.86], [-6.12, -3.66, 11.47], [-6.19, -1.06, 14.48], [-11.37, 2.14, 14.98], [-4.47, -1.74, 16.42], [-12.89, 0.6, 16.6], [-6.15, -3.26, 18.06], [-11.23, -0.07, 18.56], [-7.87, 3.63, 7.36], [-9.62, 0.44, 7.94], [-9.62, 4.3, 9.31], [-7.87, 2.01, 9.52], [-0.88, -0.47, 10.86], [-9.62, 2.67, 11.47], [-2.67, -1.06, 14.51], [-7.9, 2.17, 15.0], [-7.93, 4.6, 16.47], [-9.63, 0.61, 16.55], [-9.67, 3.05, 18.0], [-7.85, 0.01, 18.47], [-4.37, 3.63, 7.36], [-6.12, 0.44, 7.94], [-6.12, 4.3, 9.31], [-4.37, 2.01, 9.52], [-14.87, -0.47, 10.86], [-6.12, 2.67, 11.47], [-6.21, 5.3, 14.46], [-4.39, 2.14, 15.02], [-14.9, -1.69, 16.34], [-6.17, 0.63, 16.55], [-6.07, 3.1, 18.0], [-4.41, -0.09, 18.46], [-11.37, -2.7, 7.36], [-2.62, 0.44, 7.94], [-13.11, -2.03, 9.31], [-11.37, -4.32, 9.52], [-11.37, -0.47, 10.86], [-13.11, -3.66, 11.47], [-13.09, -1.01, 14.47], [-11.43, -4.17, 14.98], [-11.38, -1.72, 16.44], [-2.61, 0.61, 16.59], [-13.15, -3.22, 17.98], [-0.97, -0.08, 18.59], [-7.87, -2.7, 7.36], [-16.61, 0.44, 7.94], [-9.62, -2.03, 9.31], [-7.87, -4.32, 9.52], [-7.88, -0.47, 10.86], [-9.62, -3.66, 11.47], [-9.61, -1.12, 14.49], [-7.89, -4.28, 15.14], [-7.88, -1.76, 16.47], [-9.87, -5.72, 16.58], [-9.67, -3.33, 18.04], [-14.9, -0.0, 18.33], [-4.73, -2.64, 31.07], [-2.11, -1.05, 31.15], [-4.14, -0.53, 29.12], [-9.69, 3.17, 29.13], [-4.73, -2.64, 29.1], [-4.73, -2.63, 27.09], [-2.1, -1.05, 27.09], [-4.15, -0.53, 25.03], [-9.68, 3.17, 25.04], [-4.72, -2.63, 25.08], [-4.77, -2.65, 23.06], [-2.08, -1.07, 22.99], [-4.16, -0.42, 21.13], [-9.69, 3.16, 20.92], [-4.68, -2.56, 21.02], [-8.81, -1.58, 31.07], [-6.19, 0.0, 31.15], [-8.22, 0.53, 29.12], [-6.77, -2.11, 29.13], [-8.81, -1.58, 29.1], [-8.81, -1.58, 27.09], [-6.18, 0.0, 27.09], [-8.21, 0.54, 25.04], [-6.76, -2.12, 25.11], [-8.8, -1.57, 25.08], [-8.74, -1.63, 23.08], [-6.18, 0.01, 23.03], [-8.19, 0.44, 21.13], [-6.7, -2.22, 20.8], [-8.8, -1.62, 21.01], [-12.89, -0.53, 31.07], [-10.27, 1.06, 31.15], [-12.3, 1.58, 29.12], [-10.85, -1.05, 29.13], [-12.89, -0.53, 29.1], [-12.89, -0.52, 27.09], [-10.26, 1.06, 27.09], [-12.3, 1.59, 25.08], [-10.84, -1.05, 25.03], [-12.89, -0.52, 25.09], [-12.92, -0.52, 23.09], [-10.28, 1.09, 22.99], [-12.32, 1.63, 20.85], [-10.88, -1.01, 21.12], [-12.95, -0.62, 21.04], [-9.98, -5.8, 31.07], [-7.35, -4.22, 31.15], [-9.39, -3.69, 29.12], [-14.93, 0.0, 29.13], [-9.98, -5.8, 29.1], [-9.97, -5.8, 27.09], [-7.35, -4.22, 27.09], [-9.36, -3.69, 25.06], [-14.93, 0.01, 25.04], [-9.98, -5.8, 25.09], [-9.93, -5.8, 23.08], [-7.32, -4.2, 22.97], [-9.43, -3.59, 20.9], [-14.91, 0.0, 21.04], [-9.86, -5.67, 21.06], [-3.56, 1.58, 31.07], [-11.43, -3.16, 31.15], [-13.47, -2.64, 29.12], [-1.53, 1.06, 29.13], [-3.57, 1.58, 29.1], [-3.56, 1.59, 27.09], [-11.43, -3.16, 27.09], [-13.49, -2.63, 25.07], [-1.52, 1.07, 25.02], [-3.57, 1.58, 25.08], [-3.6, 1.66, 23.07], [-11.43, -3.15, 23.01], [-13.43, -2.75, 20.85], [-1.48, 1.05, 21.13], [-3.54, 1.63, 20.98], [-7.64, 2.64, 31.07], [-5.02, 4.22, 31.15], [-7.06, 4.75, 29.12], [-5.61, 2.11, 29.13], [-7.65, 2.64, 29.1], [-7.64, 2.64, 27.09], [-5.02, 4.22, 27.09], [-7.06, 4.75, 25.07], [-5.6, 2.13, 25.1], [-7.64, 2.64, 25.07], [-7.58, 2.67, 23.04], [-5.03, 4.2, 22.96], [-7.04, 4.66, 20.92], [-5.67, 2.21, 20.82], [-7.71, 2.56, 20.95]], "largest_force_eV_per_A": 0.067}, "notes_on_the_results": {"warnings": ["MoTe₂ has few states at its Fermi level, which its faces, strain or doping can therefore move, and it's calculated without spin–orbit coupling."]}, "run_times": ["structure search with the learned potential PET-MAD and D3 (150 atoms): 177 s on 16 vCPUs (Intel Xeon).", "r²SCAN+rVV10 relaxation of a slab in our DFT code, 7 runs (60 to 150 atoms): 36 to 871 s each on 16 vCPUs (AMD EPYC, Intel Xeon).", "r²SCAN+rVV10 single point of a slab in our DFT code, 3 runs (150 atoms): 332 to 413 s each on 60 vCPUs (AMD EPYC, Intel Xeon).", "r²SCAN+rVV10 single point of a slab in our DFT code, 4 runs (60 to 90 atoms): 75 to 204 s each on 16 vCPUs (AMD EPYC)."]}